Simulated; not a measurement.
{"material": "amorphous CaO on Si₃Ge", "family": "amorphous insulators on silicon, germanium and other cubic channels", "design": {"channel": "Si3Ge", "host": "Ca", "guest": null, "share": 0.1, "nitrogen": 0}, "what": "one periodic stack of partly crystallised CaO and Si₃Ge(001), with two interfaces", "formula": "Ca63Ge24O79Si64", "method": "A stack is periodic, with two abrupt interfaces on Si₃Ge(001), and has no native oxide, interlayer, hydrogen or fixed charge. The insulator has just enough extra anions to take the electrons of the faces' cut bonds. The channel is an unstrained, ordered cell of eight atoms, and not a random alloy. The insulator was melted and quenched between the faces by the learned potential PET-MAD, with every mass set to 25 u, under restraints that keep the channel whole, its back bonds free of anions, the anions apart and the film unpolarised. Then r²SCAN relaxed it for up to about eight steps at one k-point, with the channel's inner planes held, and lined up the two sides by the potentials at their atoms. The insulator's edges are medians over 6 cells of the glass alone, which PET-MAD quenched and r²SCAN relaxed. They are from PBE0 with 1/ε∞ of exact exchange, in one snapshot of PET-MAD's zero-point and 300 K vibrations. The channel's edges are HSE06's at r²SCAN's lattice, with the valence edge raised as spin–orbit coupling raises r²SCAN's. The code is our DFT code, but for the channel's lattice and spin–orbit shift and the glass's ε∞, which are VASP's.", "check_against_measurements": {"summary": "This method failed its check, against internal photoemission from one group on 12 channels and photoemission from seven groups on silicon. Between channels, a change in the insulator's conduction edge over the channel's valence edge was 0.68 eV off (root mean square), where 0.5 was allowed and predicting no change gives 0.70. A change of insulator was 0.69 eV off for electrons, against 0.64, and 0.87 for holes, against 0.92. Without silica, both were about twice as far off as predicting no change. Against internal photoemission, the conduction edges of insulators other than silica lay 0.5 eV too low on silicon, on average, and 0.5 eV too high on germanium. Barriers for holes were 0.7 eV too high on average, and Al₂O₃'s and HfO₂'s on silicon 0.9 to 2.3 eV too high. Nine of the alloy channels weren't compared, SiGe among them. The channel's gap, which the barrier for electrons subtracts, is unchecked, as are the density, the permittivity and the bonds.", "properties": {}}, "caveats": ["The potential feels no long-range field, and it sets where the ions near the interface end up, and so the interface's dipole. Melting eight pairs again in r²SCAN moved their mean barriers by up to 0.7 eV, and the standard errors leave that out.", "A stack has a gap if r²SCAN gives it over 0.3 eV at its one k-point. The others are averaged in, and the mean is unsound if they are the majority.", "By our own rule, a cell is partly crystallised if its cations' strongest Bragg peak is over half a perfect crystal's. Glassy ones have 0.15 to 0.4 of it, and some lie between.", "The hybrid's gaps of these glasses can miss those of real films by about 2 eV either way. Silica's is 9.9 eV against a measured 8.9 (Afanas'ev and Stesmans, 2000)."], "this_stack": {"electron_barrier_ev": 1.097, "hole_barrier_ev": 2.756, "r2scan_gap_at_one_k_point_ev": 0.878}, "mean_of_all_stacks": {"electron_barrier_ev": 1.379, "hole_barrier_ev": 2.473, "percent_with_a_gap": 90.0}, "partly_crystallised": true, "strongest_bragg_peak_of_the_cations": 0.528, "mean_atom_of_the_channel_faces": {"bonds_to_insulator_anions": 2.188, "bonds_to_insulator_cations": 0.0, "bonds_along_the_face": 0.0, "share_with_under_four_bonds": 0.0}, "largest_force_left_ev_angstrom": 0.16, "quench_ps": 13.8, "structure_from_learned_potential": {"lattice_angstrom": [[10.99, 0.0, 0.0], [0.0, 10.99, 0.0], [0.0, 0.0, 34.921]], "sites_fractional": [["Si", 0.9363, 0.994, 0.4208], ["Si", 0.2622, 0.2807, 0.3947], ["Si", 0.0078, 0.5382, 0.3919], ["Si", 0.2281, 0.727, 0.3924], ["Si", 0.5101, 0.02, 0.3965], ["Si", 0.7114, 0.2272, 0.3935], ["Si", 0.4748, 0.482, 0.393], ["Si", 0.7797, 0.769, 0.3955], ["Ge", 0.1167, 0.3822, 0.3553], ["Si", 0.3686, 0.1279, 0.3569], ["Ge", 0.1114, 0.8871, 0.36], ["Si", 0.3732, 0.625, 0.3539], ["Ge", 0.6164, 0.3729, 0.3537], ["Si", 0.874, 0.1152, 0.3619], ["Ge", 0.6262, 0.8777, 0.3579], ["Si", 0.8761, 0.6387, 0.3514], ["Si", 0.9951, 0.2435, 0.3177], ["Ge", 0.2468, 0.9967, 0.3166], ["Si", 0.0072, 0.7582, 0.3144], ["Ge", 0.2494, 0.5002, 0.3136], ["Si", 0.4934, 0.2461, 0.3146], ["Ge", 0.7526, 0.0006, 0.3161], ["Si", 0.5015, 0.7509, 0.316], ["Ge", 0.75, 0.5015, 0.3152], ["Si", 0.1236, 0.1264, 0.2754], ["Si", 0.3764, 0.3736, 0.2754], ["Si", 0.1236, 0.6264, 0.2754], ["Si", 0.3764, 0.8736, 0.2754], ["Si", 0.6236, 0.1264, 0.2754], ["Si", 0.8764, 0.3736, 0.2754], ["Si", 0.6236, 0.6264, 0.2754], ["Si", 0.8764, 0.8736, 0.2754], ["Si", 0.9986, 0.0014, 0.2369], ["Si", 0.2514, 0.2486, 0.2369], ["Si", 0.9986, 0.5014, 0.2369], ["Si", 0.2514, 0.7486, 0.2369], ["Si", 0.4986, 0.0014, 0.2369], ["Si", 0.7514, 0.2486, 0.2369], ["Si", 0.4986, 0.5014, 0.2369], ["Si", 0.7514, 0.7486, 0.2369], ["Ge", 0.1236, 0.3736, 0.1976], ["Si", 0.3764, 0.1264, 0.1976], ["Ge", 0.1236, 0.8736, 0.1976], ["Si", 0.3764, 0.6264, 0.1976], ["Ge", 0.6236, 0.3736, 0.1976], ["Si", 0.8764, 0.1264, 0.1976], ["Ge", 0.6236, 0.8736, 0.1976], ["Si", 0.8764, 0.6264, 0.1976], ["Si", 0.9986, 0.2486, 0.1574], ["Ge", 0.2514, 0.0014, 0.1574], ["Si", 0.9986, 0.7486, 0.1574], ["Ge", 0.2514, 0.5014, 0.1574], ["Si", 0.4986, 0.2486, 0.1574], ["Ge", 0.7514, 0.0014, 0.1574], ["Si", 0.4986, 0.7486, 0.1574], ["Ge", 0.7514, 0.5014, 0.1574], ["Si", 0.1236, 0.1264, 0.118], ["Si", 0.3764, 0.3736, 0.118], ["Si", 0.1236, 0.6264, 0.118], ["Si", 0.3764, 0.8736, 0.118], ["Si", 0.6236, 0.1264, 0.118], ["Si", 0.8764, 0.3736, 0.118], ["Si", 0.6236, 0.6264, 0.118], ["Si", 0.8764, 0.8736, 0.118], ["Si", 0.0004, 0.9988, 0.0783], ["Si", 0.2529, 0.2458, 0.0777], ["Si", 0.0009, 0.5007, 0.0784], ["Si", 0.2508, 0.7489, 0.0799], ["Si", 0.5025, 0.9981, 0.0799], ["Si", 0.7507, 0.25, 0.0793], ["Si", 0.4996, 0.5018, 0.0786], ["Si", 0.7485, 0.7518, 0.0775], ["Ge", 0.1233, 0.369, 0.0384], ["Si", 0.387, 0.1227, 0.0383], ["Ge", 0.1285, 0.8699, 0.0381], ["Si", 0.3756, 0.6289, 0.0407], ["Ge", 0.6246, 0.3764, 0.0381], ["Si", 0.8663, 0.1168, 0.0407], ["Ge", 0.5931, 0.8499, 0.0388], ["Si", 0.8842, 0.6341, 0.0379], ["Si", 0.9789, 0.2511, 0.0025], ["Ge", 0.2855, 0.9671, 0.9977], ["Si", 0.0235, 0.739, 0.9948], ["Ge", 0.2355, 0.5179, 0.9941], ["Si", 0.5224, 0.2349, 0.9977], ["Ge", 0.7138, 0.9994, 0.0033], ["Si", 0.4449, 0.7194, 0.9838], ["Ge", 0.7775, 0.4899, 0.9977], ["Ca", 0.7455, 0.2376, 0.6079], ["Ca", 0.6227, 0.5463, 0.6364], ["O", 0.3461, 0.1504, 0.7778], ["O", 0.3737, 0.8477, 0.9716], ["Ca", 0.0996, 0.7984, 0.4651], ["O", 0.7699, 0.9633, 0.9574], ["Ca", 0.797, 0.1689, 0.9408], ["O", 0.3507, 0.3782, 0.6935], ["O", 0.7576, 0.0363, 0.6308], ["Ca", 0.7286, 0.6845, 0.5649], ["O", 0.0233, 0.1944, 0.9615], ["Ca", 0.8254, 0.3481, 0.6932], ["O", 0.6988, 0.9157, 0.5352], ["O", 0.3369, 0.8374, 0.7173], ["O", 0.635, 0.3018, 0.6652], ["O", 0.5191, 0.5299, 0.435], ["Ca", 0.1503, 0.3288, 0.5023], ["O", 0.9517, 0.2836, 0.6389], ["O", 0.2754, 0.6268, 0.8733], ["Ca", 0.1273, 0.8699, 0.7246], ["O", 0.7419, 0.7459, 0.8797], ["Ca", 0.9933, 0.4589, 0.9385], ["O", 0.3588, 0.6175, 0.9594], ["O", 0.5157, 0.6327, 0.686], ["Ca", 0.5352, 0.0718, 0.7994], ["Ca", 0.3682, 0.1623, 0.5507], ["Ca", 0.3304, 0.5627, 0.6627], ["Ca", 0.9832, 0.0826, 0.5025], ["O", 0.8282, 0.4221, 0.8209], ["Ca", 0.7949, 0.9402, 0.7584], ["O", 0.43, 0.4936, 0.6073], ["O", 0.7822, 0.5406, 0.9487], ["Ca", 0.4449, 0.268, 0.6402], ["Ca", 0.7656, 0.7568, 0.9406], ["O", 0.8099, 0.5372, 0.6667], ["Ca", 0.1414, 0.3276, 0.6729], ["O", 0.0074, 0.9492, 0.7697], ["Ca", 0.722, 0.552, 0.7802], ["O", 0.5785, 0.7628, 0.6068], ["Ca", 0.2315, 0.4303, 0.8826], ["O", 0.0629, 0.9976, 0.6019], ["Ca", 0.7369, 0.5081, 0.8763], ["O", 0.8412, 0.043, 0.4537], ["O", 0.0151, 0.2045, 0.8111], ["O", 0.2811, 0.7979, 0.6232], ["O", 0.1566, 0.0693, 0.6933], ["Ca", 0.5433, 0.4443, 0.7183], ["Ca", 0.7127, 0.1753, 0.4911], ["O", 0.2496, 0.3967, 0.8174], ["O", 0.5133, 0.5647, 0.7743], ["Ca", 0.4096, 0.5463, 0.8307], ["Ca", 0.0105, 0.6499, 0.5386], ["Ca", 0.2811, 0.0734, 0.4605], ["O", 0.9195, 0.7093, 0.5918], ["Ca", 0.3742, 0.0362, 0.7221], ["Ca", 0.9496, 0.0396, 0.6644], ["O", 0.7331, 0.4683, 0.5833], ["Ca", 0.5757, 0.9918, 0.5981], ["Ca", 0.9892, 0.0049, 0.8312], ["Ca", 0.0411, 0.4128, 0.8078], ["O", 0.4586, 0.9534, 0.4347], ["Ca", 0.2396, 0.4417, 0.5851], ["O", 0.5289, 0.4657, 0.8773], ["Ca", 0.3341, 0.611, 0.4905], ["O", 0.2873, 0.7496, 0.4352], ["O", 0.3145, 0.2275, 0.8919], ["O", 0.5457, 0.2111, 0.5832], ["O", 0.2348, 0.0289, 0.9535], ["Ca", 0.2486, 0.0242, 0.6356], ["O", 0.0522, 0.4331, 0.554], ["O", 0.0704, 0.9975, 0.4418], ["O", 0.4864, 0.7322, 0.5023], ["Ca", 0.3425, 0.0205, 0.8951], ["O", 0.7111, 0.715, 0.433], ["O", 0.088, 0.343, 0.737], ["Ca", 0.654, 0.099, 0.6882], ["O", 0.2478, 0.2391, 0.6084], ["O", 0.5763, 0.6949, 0.9656], ["O", 0.3447, 0.4131, 0.5182], ["O", 0.2053, 0.4347, 0.9504], ["O", 0.5225, 0.0558, 0.8651], ["O", 0.8949, 0.847, 0.4166], ["O", 0.9915, 0.8038, 0.9543], ["Ca", 0.5302, 0.2593, 0.8892], ["Ca", 0.1752, 0.9166, 0.5514], ["Ca", 0.4058, 0.7461, 0.5728], ["O", 0.1993, 0.7215, 0.5215], ["O", 0.6086, 0.1273, 0.4089], ["Ca", 0.7395, 0.5123, 0.4575], ["O", 0.846, 0.1304, 0.7195], ["O", 0.1576, 0.0016, 0.87], ["O", 0.4611, 0.1427, 0.4916], ["O", 0.746, 0.0576, 0.8098], ["O", 0.0284, 0.4076, 0.8803], ["O", 0.4557, 0.0417, 0.6561], ["O", 0.8802, 0.3569, 0.9866], ["Ca", 0.4483, 0.8204, 0.6612], ["Ca", 0.8149, 0.7197, 0.6894], ["Ca", 0.0378, 0.0035, 0.9258], ["O", 0.1401, 0.5285, 0.6378], ["O", 0.2027, 0.2493, 0.4365], ["Ca", 0.8028, 0.8232, 0.4874], ["O", 0.1163, 0.6316, 0.4072], ["Ca", 0.2847, 0.3397, 0.756], ["O", 0.1111, 0.6251, 0.9793], ["Ca", 0.801, 0.2432, 0.781], ["Ca", 0.8542, 0.3923, 0.5316], ["O", 0.3891, 0.9559, 0.5595], ["Ca", 0.5121, 0.9366, 0.5073], ["Ca", 0.2263, 0.1839, 0.8325], ["O", 0.7529, 0.2964, 0.4319], ["O", 0.9382, 0.487, 0.4287], ["O", 0.8295, 0.6223, 0.5084], ["Ca", 0.9339, 0.4952, 0.618], ["Ca", 0.2226, 0.719, 0.9222], ["Ca", 0.5482, 0.4036, 0.5578], ["O", 0.6262, 0.1369, 0.9835], ["Ca", 0.5039, 0.7453, 0.437], ["Ca", 0.892, 0.2632, 0.864], ["Ca", 0.5225, 0.7467, 0.7426], ["Ca", 0.0469, 0.2057, 0.5863], ["Ca", 0.0452, 0.1415, 0.7467], ["O", 0.464, 0.3027, 0.9608], ["O", 0.7302, 0.306, 0.9012], ["O", 0.9616, 0.2806, 0.488], ["Ca", 0.8651, 0.9546, 0.5767], ["O", 0.8607, 0.1645, 0.5535], ["O", 0.1815, 0.119, 0.5191], ["O", 0.8841, 0.0666, 0.8886], ["O", 0.3746, 0.3758, 0.4069], ["O", 0.9828, 0.8342, 0.6806], ["Ca", 0.7111, 0.9577, 0.869], ["O", 0.7145, 0.383, 0.7453], ["O", 0.9873, 0.8726, 0.5154], ["O", 0.575, 0.9893, 0.7398], ["Ca", 0.5261, 0.5065, 0.9389], ["Ca", 0.0814, 0.7466, 0.6321], ["Ca", 0.4733, 0.3351, 0.4714], ["O", 0.7354, 0.7382, 0.7472], ["Ca", 0.2532, 0.2373, 0.9527], ["Ca", 0.9623, 0.284, 0.4283], ["O", 0.6548, 0.3693, 0.502]]}, "structure_after_r2scan": {"lattice_angstrom": [[10.99, 0.0, 0.0], [0.0, 10.99, 0.0], [0.0, 0.0, 34.921]], "sites_fractional": [["Si", 0.9198, 0.9968, 0.4209], ["Si", 0.2607, 0.2793, 0.3941], ["Si", 0.0085, 0.5406, 0.3924], ["Si", 0.2246, 0.734, 0.3915], ["Si", 0.514, 0.0243, 0.3963], ["Si", 0.7122, 0.2344, 0.3904], ["Si", 0.4707, 0.4836, 0.3925], ["Si", 0.7739, 0.768, 0.3946], ["Ge", 0.1158, 0.3833, 0.3554], ["Si", 0.3679, 0.1272, 0.357], ["Ge", 0.1086, 0.8907, 0.3588], ["Si", 0.3708, 0.6291, 0.3543], ["Ge", 0.613, 0.3787, 0.3524], ["Si", 0.8695, 0.1168, 0.3615], ["Ge", 0.6251, 0.8805, 0.3573], ["Si", 0.8759, 0.6391, 0.3516], ["Si", 0.9951, 0.2438, 0.3176], ["Ge", 0.248, 0.9962, 0.3158], ["Si", 0.0072, 0.758, 0.314], ["Ge", 0.2496, 0.5008, 0.3138], ["Si", 0.4924, 0.2461, 0.3144], ["Ge", 0.7531, 0.0011, 0.3153], ["Si", 0.5013, 0.7512, 0.3158], ["Ge", 0.7515, 0.5031, 0.3147], ["Si", 0.1236, 0.1264, 0.2754], ["Si", 0.3764, 0.3736, 0.2754], ["Si", 0.1236, 0.6264, 0.2754], ["Si", 0.3764, 0.8736, 0.2754], ["Si", 0.6236, 0.1264, 0.2754], ["Si", 0.8764, 0.3736, 0.2754], ["Si", 0.6236, 0.6264, 0.2754], ["Si", 0.8764, 0.8736, 0.2754], ["Si", 0.9986, 0.0014, 0.2369], ["Si", 0.2514, 0.2486, 0.2369], ["Si", 0.9986, 0.5014, 0.2369], ["Si", 0.2514, 0.7486, 0.2369], ["Si", 0.4986, 0.0014, 0.2369], ["Si", 0.7514, 0.2486, 0.2369], ["Si", 0.4986, 0.5014, 0.2369], ["Si", 0.7514, 0.7486, 0.2369], ["Ge", 0.1236, 0.3736, 0.1976], ["Si", 0.3764, 0.1264, 0.1976], ["Ge", 0.1236, 0.8736, 0.1976], ["Si", 0.3764, 0.6264, 0.1976], ["Ge", 0.6236, 0.3736, 0.1976], ["Si", 0.8764, 0.1264, 0.1976], ["Ge", 0.6236, 0.8736, 0.1976], ["Si", 0.8764, 0.6264, 0.1976], ["Si", 0.9986, 0.2486, 0.1574], ["Ge", 0.2514, 0.0014, 0.1574], ["Si", 0.9986, 0.7486, 0.1574], ["Ge", 0.2514, 0.5014, 0.1574], ["Si", 0.4986, 0.2486, 0.1574], ["Ge", 0.7514, 0.0014, 0.1574], ["Si", 0.4986, 0.7486, 0.1574], ["Ge", 0.7514, 0.5014, 0.1574], ["Si", 0.1236, 0.1264, 0.118], ["Si", 0.3764, 0.3736, 0.118], ["Si", 0.1236, 0.6264, 0.118], ["Si", 0.3764, 0.8736, 0.118], ["Si", 0.6236, 0.1264, 0.118], ["Si", 0.8764, 0.3736, 0.118], ["Si", 0.6236, 0.6264, 0.118], ["Si", 0.8764, 0.8736, 0.118], ["Si", 0.0008, 0.9979, 0.0786], ["Si", 0.2514, 0.2475, 0.0779], ["Si", 0.0006, 0.5005, 0.0783], ["Si", 0.2508, 0.7479, 0.08], ["Si", 0.5032, 0.9977, 0.08], ["Si", 0.7499, 0.2507, 0.0794], ["Si", 0.4993, 0.5021, 0.0787], ["Si", 0.7481, 0.752, 0.0781], ["Ge", 0.1233, 0.3707, 0.0378], ["Si", 0.3859, 0.1249, 0.0396], ["Ge", 0.1267, 0.8678, 0.0383], ["Si", 0.376, 0.6289, 0.0406], ["Ge", 0.6223, 0.3761, 0.0381], ["Si", 0.8653, 0.1153, 0.0414], ["Ge", 0.5937, 0.8482, 0.0389], ["Si", 0.8805, 0.6331, 0.0383], ["Si", 0.9765, 0.2511, 0.0044], ["Ge", 0.2836, 0.9716, 0.0003], ["Si", 0.019, 0.7361, 0.9956], ["Ge", 0.2355, 0.524, 0.993], ["Si", 0.5212, 0.2342, 0.9982], ["Ge", 0.7125, 0.9994, 0.0045], ["Si", 0.4414, 0.7268, 0.9848], ["Ge", 0.7735, 0.4874, 0.998], ["Ca", 0.7398, 0.2222, 0.6093], ["Ca", 0.6161, 0.535, 0.6357], ["O", 0.3452, 0.1324, 0.7776], ["O", 0.3837, 0.8631, 0.9753], ["Ca", 0.0866, 0.8011, 0.4632], ["O", 0.7668, 0.9607, 0.9587], ["Ca", 0.8004, 0.1641, 0.9426], ["O", 0.3446, 0.3597, 0.6944], ["O", 0.7525, 0.0197, 0.6316], ["Ca", 0.7232, 0.6768, 0.5649], ["O", 0.0227, 0.1968, 0.9632], ["Ca", 0.8174, 0.3305, 0.6935], ["O", 0.6915, 0.8912, 0.5392], ["O", 0.3291, 0.8163, 0.7169], ["O", 0.6304, 0.2794, 0.6666], ["O", 0.5119, 0.5299, 0.4351], ["Ca", 0.1439, 0.3186, 0.5041], ["O", 0.9473, 0.2677, 0.6413], ["O", 0.2797, 0.6045, 0.8737], ["Ca", 0.1219, 0.8519, 0.7257], ["O", 0.7414, 0.7635, 0.8806], ["Ca", 0.994, 0.4557, 0.9427], ["O", 0.3442, 0.637, 0.9591], ["O", 0.51, 0.6153, 0.6861], ["Ca", 0.5295, 0.0497, 0.8006], ["Ca", 0.3614, 0.1496, 0.5516], ["Ca", 0.3259, 0.5424, 0.6641], ["Ca", 0.969, 0.0799, 0.5022], ["O", 0.8291, 0.4003, 0.8201], ["Ca", 0.7905, 0.9213, 0.7608], ["O", 0.4269, 0.4613, 0.6105], ["O", 0.7782, 0.5334, 0.9488], ["Ca", 0.44, 0.2546, 0.6404], ["Ca", 0.7598, 0.7539, 0.941], ["O", 0.8026, 0.5197, 0.6667], ["Ca", 0.1338, 0.3137, 0.6744], ["O", 0.0034, 0.9297, 0.7719], ["Ca", 0.7161, 0.5334, 0.7816], ["O", 0.5665, 0.7402, 0.6066], ["Ca", 0.2151, 0.4147, 0.8817], ["O", 0.0568, 0.9832, 0.6034], ["Ca", 0.7431, 0.4768, 0.8789], ["O", 0.821, 0.0342, 0.4544], ["O", 0.0236, 0.1833, 0.8133], ["O", 0.2735, 0.786, 0.6215], ["O", 0.151, 0.0491, 0.6949], ["Ca", 0.5398, 0.4277, 0.718], ["Ca", 0.6805, 0.1753, 0.4771], ["O", 0.2444, 0.3768, 0.8173], ["O", 0.5075, 0.5451, 0.774], ["Ca", 0.4074, 0.5246, 0.8303], ["Ca", 0.0023, 0.634, 0.5373], ["Ca", 0.2776, 0.0683, 0.46], ["O", 0.9168, 0.6901, 0.5917], ["Ca", 0.37, 0.0148, 0.7222], ["Ca", 0.9443, 0.0221, 0.6655], ["O", 0.7275, 0.4471, 0.5836], ["Ca", 0.5706, 0.9778, 0.5991], ["Ca", 0.9952, 0.9817, 0.8347], ["Ca", 0.0382, 0.39, 0.803], ["O", 0.469, 0.9569, 0.4352], ["Ca", 0.2346, 0.4276, 0.5861], ["O", 0.534, 0.4535, 0.8764], ["Ca", 0.3217, 0.6122, 0.4885], ["O", 0.28, 0.7655, 0.4345], ["O", 0.3053, 0.2188, 0.8935], ["O", 0.541, 0.1933, 0.5837], ["O", 0.2298, 0.032, 0.9567], ["Ca", 0.2429, 0.0082, 0.6362], ["O", 0.0433, 0.4165, 0.556], ["O", 0.0532, 0.0033, 0.442], ["O", 0.4729, 0.7338, 0.5005], ["Ca", 0.3425, 0.0116, 0.9001], ["O", 0.7061, 0.7115, 0.432], ["O", 0.0834, 0.3248, 0.7389], ["Ca", 0.6481, 0.078, 0.689], ["O", 0.2447, 0.2223, 0.6083], ["O", 0.568, 0.6918, 0.9645], ["O", 0.3327, 0.4147, 0.5188], ["O", 0.2112, 0.438, 0.9493], ["O", 0.5126, 0.0518, 0.8658], ["O", 0.8881, 0.8478, 0.4153], ["O", 0.9835, 0.8007, 0.9555], ["Ca", 0.5254, 0.2496, 0.8913], ["Ca", 0.1637, 0.9088, 0.5506], ["Ca", 0.3971, 0.7416, 0.5705], ["O", 0.1867, 0.7167, 0.5198], ["O", 0.6089, 0.1368, 0.4088], ["Ca", 0.7361, 0.5087, 0.4575], ["O", 0.8411, 0.1104, 0.7209], ["O", 0.1617, 0.97, 0.8747], ["O", 0.4539, 0.1441, 0.4907], ["O", 0.7381, 0.0458, 0.8102], ["O", 0.013, 0.4047, 0.8842], ["O", 0.4505, 0.0215, 0.6569], ["O", 0.8743, 0.3528, 0.9882], ["Ca", 0.4397, 0.8016, 0.6605], ["Ca", 0.8128, 0.6991, 0.6916], ["Ca", 0.0371, 0.995, 0.9292], ["O", 0.1356, 0.5104, 0.6391], ["O", 0.2052, 0.2471, 0.4366], ["Ca", 0.7943, 0.8167, 0.488], ["O", 0.1168, 0.6351, 0.4073], ["Ca", 0.2843, 0.3198, 0.7563], ["O", 0.1036, 0.6218, 0.9792], ["Ca", 0.7918, 0.2255, 0.7813], ["Ca", 0.8452, 0.3658, 0.5322], ["O", 0.3847, 0.9471, 0.559], ["Ca", 0.511, 0.9323, 0.5083], ["Ca", 0.2325, 0.1665, 0.833], ["O", 0.7589, 0.3028, 0.4287], ["O", 0.9417, 0.4911, 0.4301], ["O", 0.8199, 0.6175, 0.5081], ["Ca", 0.928, 0.4796, 0.6177], ["Ca", 0.2074, 0.7125, 0.9162], ["Ca", 0.545, 0.3857, 0.5582], ["O", 0.6238, 0.1351, 0.9841], ["Ca", 0.4977, 0.7464, 0.4359], ["Ca", 0.8983, 0.2478, 0.8641], ["Ca", 0.5174, 0.7282, 0.7426], ["Ca", 0.0431, 0.1924, 0.5885], ["Ca", 0.0402, 0.1207, 0.7484], ["O", 0.4622, 0.3002, 0.9608], ["O", 0.7279, 0.283, 0.8995], ["O", 0.958, 0.276, 0.4866], ["Ca", 0.8614, 0.9452, 0.5769], ["O", 0.8636, 0.1554, 0.5564], ["O", 0.1747, 0.1087, 0.5189], ["O", 0.8921, 0.0589, 0.89], ["O", 0.3721, 0.3757, 0.4058], ["O", 0.978, 0.8156, 0.6818], ["Ca", 0.7101, 0.9613, 0.8716], ["O", 0.7086, 0.3669, 0.7459], ["O", 0.9768, 0.8696, 0.5153], ["O", 0.5692, 0.9649, 0.7407], ["Ca", 0.4984, 0.5145, 0.9352], ["Ca", 0.0759, 0.7325, 0.6321], ["Ca", 0.4542, 0.3414, 0.4719], ["O", 0.731, 0.7184, 0.7485], ["Ca", 0.2505, 0.2382, 0.9548], ["Ca", 0.9678, 0.2884, 0.4271], ["O", 0.6434, 0.3627, 0.4997]]}, "definitions": "The barrier for holes is the channel's valence edge less the insulator's, and that for electrons is the insulator's conduction edge less the channel's. By our own rule, the glass's valence edge passes over one filled level for every 20 anions, which in oxides usually puts it 0.2 to 0.7 eV under the highest, and with nitrogen can put it further. Its conduction edge passes over up to as many empty levels that are spread over fewer than ten atoms.", "run_times": ["r²SCAN and HSE06 on the channel's crystal in our DFT code (8 atoms): 120 s on 16 vCPUs (Intel Xeon).", "melt, quench and vibrations of the glass with PET-MAD, 6 runs (112 atoms): 1,870 to 2,284 s each on 4 vCPUs (AMD EPYC).", "r²SCAN relaxation of the glass in our DFT code, 6 runs (112 atoms): 133 to 741 s each on 16 vCPUs (AMD EPYC).", "levels of the glass in our DFT code, once with HSE06 and twice with dielectric-dependent PBE0, 6 runs (112 atoms): 326 to 710 s each on 16 vCPUs (AMD EPYC, Intel Xeon).", "melt and quench of the insulator on the channel with PET-MAD, 10 runs (230 atoms): 826 to 1,241 s each on 16 vCPUs (AMD EPYC, Intel Xeon).", "r²SCAN relaxation of the stack in our DFT code, 10 runs (230 atoms): 203 to 537 s each on 16 vCPUs (Intel Xeon)."]}